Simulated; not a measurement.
{"formula": "GeAt4O12", "space_group": "P-1", "property": "point defect", "of": {"defect": "Al on Ge's site"}, "method": {"name": "HSE06 supercell at one k-point, with the atoms held where r²SCAN left them after a search in PBEsol, and corrected for its size", "program": "VASP 6.6.1, with our DFT code for the band gap and the permittivities, and pydefect 0.10.1 for the correction", "known_error": "Only two deep acceptors' levels were checked, which were 0.06 and 0.13 eV deeper than measured."}, "notes": ["Charges from +3 to −1 were calculated, in a supercell of 68 atoms whose images lie 10.1 Å apart. There, at one mean-value k-point, away from Γ, VASP relaxed 14 defect structures with PBEsol, and then, with r²SCAN, the best at each charge that the defect held. A relaxation stops, often at its first step in the second functional, once it is predicted to gain under 4 meV more in the first or 8 meV in the second, and that gain is counted. One that runs out of steps may have up to 50 meV left. The size correction (after Kumagai and Oba) uses a static permittivity of 14 to 34 by axis.", "Only the nearest neighbours are listed, so longer bonds may be left out.", "The remaining notes are on the crystal's structure and ground state.", "Nearly all the compounds of At from which the hull is built are copies of like elements' compounds, so a missing competing phase is likelier than usual.", "Spin–orbit coupling, left out unless a result names it, is strong in At. In our r²SCAN tests it raised four astatides' formation energies by 0.2 eV per At atom, lowered KAtF₄'s by as much, and narrowed the astatides' gaps by up to 0.9 eV.", "The gap in r²SCAN is typically 20 to 30% too narrow, by our tests.", "With spin–orbit coupling a gap in r²SCAN is usually too narrow, so it needn't be nearer the real one than the gap without."], "caution": "Some of these results are doubtful; see the notes after them.", "values": {"host_band_gap_eV": 3.3, "stable_charges": null, "transition_levels": [{"charges": "+2/-1", "above_valence_band_eV": null, "below_conduction_band_eV": null}]}, "structure": {"cell": {"a": 5.065, "b": 6.019, "c": 8.132, "alpha": 88.39, "beta": 87.1, "gamma": 89.83}, "sites": [["Ge", "1a", 0, 0, 0], ["At", "2i", 0.0113, 0.7181, 0.3345], ["At", "2i", 0.4894, 0.7794, 0.728], ["O", "2i", 0.1593, 0.2391, 0.8773], ["O", "2i", 0.1894, 0.0426, 0.1934], ["O", "2i", 0.179, 0.5712, 0.6087], ["O", "2i", 0.2694, 0.1092, 0.5484], ["O", "2i", 0.2723, 0.8001, 0.9319], ["O", "2i", 0.3437, 0.4954, 0.2167]], "relaxed_in": "r²SCAN", "starting_structure": "a guess, made by putting other elements into another crystal's structure, with its cell estimated from like compounds, by learned potentials and a fit to DFT's volumes"}, "ground_state": {"method": "r²SCAN", "program": "our DFT code", "energy_above_hull_meV_per_atom": 58, "magnetic_order": "none"}, "notes_on_the_results": {"notes": ["VASP then ran HSE06 on five of the defect's structures and on the perfect cell, with the atoms held. Those are the states that were stable in r²SCAN or might become so, and the hybrid hasn't tested any other charge. The valence-band top is the perfect cell's highest level, moved by r²SCAN's step from its k-point to the true top, and the gap of 3.3 eV is HSE06's by our DFT code. These values leave out spin–orbit coupling, which narrows the ground state's gap by 0.44 eV.", "The study in r²SCAN has these doubts. The closed shell at a charge of +1 came out unstable beside a stable open one, from whose structure it wasn't started. So a lower form or spin of it may have been missed, and its energy and levels aren't settled. The hybrid ran only on its structures, so a level beside a charge of +1 isn't settled here either.", "As the Fermi level rises through the gap, the defect's charge seems to go from +2 to −1. (+2/−1) isn't settled, and came out 0.65 eV above the valence-band top and 2.65 eV below the conduction-band bottom. It takes more than one electron at once (negative U), and there the charge +1 lies 0.23 eV higher and 0 lies 0.58 eV higher.", "Counting from the valence-band top, the study from r²SCAN's energies, in the same gap, has (+2/−1) at 0.64 eV. Not all of that study's levels are settled.", "At a charge of −1, it has 6 O at 1.89 to 1.93 Å, where Ge had 6 O at 1.90 Å. At a charge of +2, with one unpaired electron and 90% of the atoms' spin on two O, it has 6 O at 1.76 to 2.03 Å, where Ge had 6 O at 1.90 Å, and lies 0.3 Å off the site, and one O atom has moved 0.9 Å off its site, and two O have formed a bond of 1.37 Å.", "At a charge of +2, HSE06 leaves a force of 1.7 eV/Å, net of any in the perfect cell, on an atom, so that state might gain up to some tenths of an eV by relaxing.", "HSE06 often makes so wide a gap too narrow, by a few tenths of an eV or, in the widest, by over 2 eV, so levels may lie further from one edge or both than is given, and one just inside the true gap may be missed."]}, "run_times": {"this_property": ["Our DFT code, r²SCAN single point (17 atoms, 40 k-points): 19 s on 4 vCPUs (Intel Xeon).", "Our DFT code, HSE06 single point with band energies (17 atoms, 40 k-points, bands at 2 k-points): 2.3 min on 16 vCPUs (Intel Xeon).", "Our DFT code, r²SCAN single point with band energies (17 atoms, 80 k-points, bands at 4 k-points): 17 s on 16 vCPUs (Intel Xeon).", "Our DFT code, r²SCAN DFPT Γ-point phonons, permittivity and Born charges with their ground state (17 atoms, 72 k-points, 384-point k-mesh for the field's response in a reduced basis): 45 min on 16 vCPUs (Intel Xeon).", "pydefect, finite-size charge corrections, 24 runs: 1 to 4 s each on 4 vCPUs, summing to 62 s.", "Its runs, timed or not, include those on the perfect crystal, and the semilocal search for the defect's structures."]}}